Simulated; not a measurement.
{"formula": "CaWO4", "space_group": "I4_1/a", "property": "the elastic constants, and the bulk, shear and Young's moduli", "method": {"name": "small strains, starting from the crystal as relaxed in vdW-DF3-opt2", "program": "VASP 6.6.1", "run_in": "vdW-DF3-opt2", "as_run": ["VASP strained the relaxed crystal, in vdW-DF3-opt2."], "in_general": "The cell is strained slightly along each independent direction, its atoms are relaxed, and the elastic constants are read from the stresses, in the ground state's own method and magnetic order. The moduli are Hill's means for a dense polycrystal at 0 K. They say how a perfect crystal gives at first, and nothing of when it yields or breaks. Our DFT code, VASP or ABINIT gives the forces and stresses, and our own scripts fit the constants to them. Outside our DFT code they also relax the atoms, and they correct VASP's stress for its cutoff."}, "notes": ["VASP strained the relaxed crystal, in vdW-DF3-opt2."], "values": {"bulk_modulus_in_GPa": 83, "shear_modulus_in_GPa": 36, "Young's_modulus_in_GPa": 94}, "structure": {"origin_choice": 2, "cell": {"a": 5.237, "c": 11.314}, "sites": [["Ca", "4a", 0, 0.25, 0.125], ["W", "4b", 0, 0.25, 0.625], ["O", "16f", 0.1558, 0.0073, 0.7117]], "relaxed_in": "vdW-DF3-opt2", "starting_structure": "a measured one from the Crystallography Open Database"}, "notes_on_the_results": {"notes": ["Elastic constants in GPa (atoms relaxed under strains of about 1%, x along a and y in the plane of a and b): C₁₁ = 149, C₁₂ = 67.2, C₁₃ = 47.2, C₃₃ = 131, C₄₄ = 32.4, C₆₆ = 38.6, C₁₆ = −20.3.", "A polycrystal, by Hill's mean: bulk modulus 83.1 GPa, shear modulus 35.8 GPa, Young's modulus 94.0 GPa, Poisson's ratio 0.31."]}, "run_times": {"this_calculation": ["The learned potential PET-OMat, finite-difference Hessian to precondition DFT's relaxation, 5 runs (12 atoms): 10 to 14 s each on 4 vCPUs (AMD EPYC), summing to 59 s.", "VASP, vdW-DF3-opt2 relaxation in a fixed cell for the elastic constants, 5 runs (12 atoms, 128 k-points): from 2.2 min (2 steps) to 13 min (5 steps) on 16 vCPUs, summing to 42 min.", "Together these used 11 vCPU-hours."]}}